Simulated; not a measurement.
{"formula": "CdZnSeS", "space_group": "P3m1", "property": "spontaneous polarisation and its reversal", "method": {"name": "r²SCAN, by the Berry phase along a path from a relaxed non-polar structure, at 0 K", "program": "The DFT code, with our own scripts for that structure, the path, the branch and the barrier", "known_error": "In our tests on 22 ferroelectric phases, the polarisation at 0 K was typically 28% from the one measured at finite temperature and usually too high, by half or more in all five with barriers under 5 meV per atom. At worst it was 6.6 times the measured one in SrBi₂Ta₂O₉ and 3.5 times in Sn₂P₂S₆, or 1.9 and 2.3 times other published values, which we took up only after seeing those misses. No measurement tests the barrier or the field."}, "notes": ["The polarisation is the change from the reference, a non-polar structure halfway to the reversed crystal, on the one branch that the Berry phase follows over 6 points of a path from there to the crystal, which are interpolated and not relaxed. It is the charge that this route carries, and one that moves other atoms, or turns whole molecules, can give another size or the opposite sign.", "The reference was relaxed with its symmetry held, and is given with its own axes, origin and order of sites.", "The shifts of the crystal's sites run from the reference to the crystal, and are measured from the mean of the S atoms.", "The reference is the top of the path. Another route could be easier.", "The ideal field comes from the path's steepest slope of the energy against the polarisation, with the whole crystal turning over at once. Real crystals switch at far lower fields, by moving the walls between domains, if they don't break down first.", "References were sought only in the crystal's primitive cell. An antipolar order that needs a larger cell wasn't tried, and could lie far lower, even below the crystal.", "The remaining notes are on the crystal's structure and ground state.", "The gap in r²SCAN is typically 20 to 30% too narrow, by our tests."], "caution": "Some of these results are doubtful; see the notes after them.", "structure": {"cell": {"a": 4.041, "c": 6.775}, "sites": [["Cd", "1a", 0, 0, 0], ["Zn", "1b", "1/3", "2/3", 0.4721], ["Se", "1b", "1/3", "2/3", 0.833], ["S", "1a", 0, 0, 0.3733]], "relaxed_in": "r²SCAN", "starting_structure": "a calculated one from the Materials Project"}, "values": {"spontaneous_polarisation_μC_per_cm2": 58.5, "switching_barrier_upper_bound_meV_per_atom": 190, "polar_well_depth_upper_bound_meV_per_atom": 190, "ideal_switching_field_upper_bound_MV_per_cm": 47.2, "its_components_along_the_axes_μC_per_cm2": {"c": 58.5}, "quanta_between_branches_μC_per_cm2": {"c": 113}, "shifts_along_the_polarisation_Å": {"Cd": 0.86, "Zn": 0.67, "Se": -0.27, "S": 0.0}, "reference_band_gap_eV": 0.6, "reference_energy_above_the_crystal_meV_per_atom": 190, "reference_structure": {"space_group": "P-6m2", "cell": {"a": 4.362, "c": 5.752}, "sites": [["Cd", "1a", 0, 0, 0], ["Zn", "1d", "1/3", "2/3", 0.5], ["Se", "1c", "1/3", "2/3", 0], ["S", "1b", 0, 0, 0.5]]}}, "ground_state": {"method": "r²SCAN", "program": "dft", "energy_above_hull_meV_per_atom": 87, "magnetic_order": "none"}, "notes_on_the_results": {"notes": ["The path has a gap at every point that was calculated.", "The search went on to far references, which take a large shear, or a shift of over 1.2 Å for some atom or 0.56 Å as a root mean square, but any that DFT was given couldn't be relaxed, or changed too far as it relaxed."]}, "run_times": {"this_property": ["r²SCAN relaxation, 4 runs (4 atoms): from 5 s (245 k-points, 4 steps) to 20 s (108 k-points, 12 steps) on 4 vCPUs, summing to 49 s.", "r²SCAN relaxation (4 atoms, 2,592 k-points, 4 steps): 19 s on 16 vCPUs (Intel Xeon).", "r²SCAN single point (4 atoms, 567 k-points): 4 s on 4 vCPUs (AMD EPYC).", "r²SCAN single point with band energies, 2 runs (4 atoms, 294 k-points): 6 s (bands at 115 k-points) and 8 s (bands at 6 k-points) on 4 vCPUs.", "r²SCAN single point with Berry-phase polarisation, 6 runs (4 atoms, 968 k-points): 8 to 21 s each on 4 vCPUs, summing to 81 s.", "Together these used 15 vCPU-minutes."]}}